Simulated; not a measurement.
{"step": "Al(dmap)(CH3)* → Al(dmap)* + CH3*", "covered_by": "Al(CH3)*, 3 in the cell, or 3.2 a nm²", "abbreviations": {"dmap": "1-dimethylamino-2-propoxide, C5H12NO"}, "face": "NiAl(110)", "about": "Part of a network of reactions for the thermal atomic layer deposition of NiAl on itself. The slab was cut from the crystal at rev-vdW-DF2's lattice (a = 2.881 Å), and is 6.2 Å thick, with its lowest 50% of atoms held and Al and Ni outermost. In rev-vdW-DF2 it had the lowest surface energy of 8 endings of 5 low-index faces that aren't polar, each in its smallest cell, at chemical potentials midway between those of the film's equilibria with its two neighbouring solids. In rev-vdW-DF2's tests of this slab with Cl, CO and an adatom, a finer k-mesh than the energies' moved an energy of adsorption by up to 0.02 eV (1.2%), a wider cell (where the site was the same) by 0.01 eV (1.1%), and more held layers by 0.04 eV (2.9%), where the percentages are of those energies' mean size.", "method": "Plane-wave PAW DFT in our DFT code. rev-vdW-DF2 made the structures and vibrations, from starts that learned potentials proposed, and r²SCAN+rVV10, optB88-vdW and RPBE are single points on those structures. optB88-vdW is close kin to rev-vdW-DF2, so their agreement shows little. RPBE has no dispersion, so it binds large fragments too weakly, to the slab and to each other. A star marks what is adsorbed. Energies are electronic, with no zero-point energy unless they say so. PET-MAD ran with D3 dispersion. The slab is Al32Ni32, with its lowest 32 atoms held, in a cell of 0.94 nm² by 25 Å, with a dipole correction. Its k-mesh is 2×2 shifted for structures and 3×3 for energies, which are extrapolated from a Gaussian smearing of 0.2 eV. Each energy had a search for lower electronic states. rev-vdW-DF2's also tested for a magnet, and the other methods have spin only where it found one. In a bond or a structure the slab's atoms are marked (s) and the layer's (l), and z is from the slab's highest atom under the layer alone. Atoms count as bonded within 1.22 times the sum of their covalent radii plus 0.1 Å, and hollows of different stacking aren't told apart. Wavenumbers are with the slab held still, so by the reduced mass the stretch of a bond to one of its atoms is too low, by up to about half where that atom is much the lighter. The layer is held still too, so the stretch of a heavy atom's bond to one of its light atoms can be several times too low. The layer's copies are spectators, and whatever the equation names is added to them. Every structure has that same count, which stay whole on the slab but are arranged anew, and its energy is taken against the layer alone, as its own search arranged it, which needn't be the lowest way. What is added can squeeze the spectators into the rest of a small cell, which can cost more than on a wide face at this coverage. Only a metal atom that is added, bare or in a complex, may bond to spectators, and not if one of its ligands is their like. Any other bond to one counts as another species, and so as another step. Whether such a layer would form, or last at a process's temperature, isn't tested here. Each reactant and product is at its lowest found, in a cell of its own with the whole layer.", "the_layer_alone_in_rev-vdW-DF2": {"copies_by_their_bonds": {"Al to 2 Al and 2 Ni": 3}}, "search": "The learned potential PET-MAD began 18 scans and 40 guesses with the bonds half made, tried tops in 64 further arrangements of the spectators, and refined the lowest. DFT tried 3 of its lowest paths, and a lower one may exist. Moves between sites, of the spectators too, are taken to be faster than the step.", "known_errors": ["Against 15 barriers of small molecules on Ru, Rh, Ir and NiAl, derived from measurements (three are those of functionals that match molecular beams, one of them RPBE), the mean absolute error was 0.41 eV (46% of the mean size) in rev-vdW-DF2, 0.50 (55%) in r²SCAN+rVV10, 0.35 (39%) in optB88-vdW and 0.16 (18%) in RPBE. On average rev-vdW-DF2 put the 7 from the gas 0.56 eV (77%) too low, the 5 splittings on the surface 0.29 eV (31%) too low and the 3 recombinations 0.28 eV (22%) too high. In rev-vdW-DF2, 29 differences between them of over 0.2 eV (0.87 on average) were 58% off, and 86% had the right sign. So rev-vdW-DF2 missed our pass mark (0.2 eV and 25%, with differences under 50% off and 85% right in sign). RPBE met it. Trends between faces are barely tested. No measured case had a halogen, a precursor or a large ligand, or was on Mo or a silicide.", "In all 26 whole reactions that were checked against tabulated enthalpies (of metal halides, carbonyls and RuO₄), all four methods put the way from the gaseous precursor to the film too far uphill, by a mean 1.6 to 1.9 eV a molecule (47% to 57% of the mean size). Their spread doesn't show this error, and how it's shared among the steps is unknown.", "That check is of clean faces. Among spectators only two values were checked, water's binding among O on Ru and CO's barrier to burning among O on Rh (with 0.44 of a layer, against the measured 0.5), and the mean absolute error was 0.18 eV (20% of the mean size) in rev-vdW-DF2, 0.33 (37%) in r²SCAN+rVV10, 0.18 (21%) in optB88-vdW and 0.27 (30%) in RPBE. These are too few for a pass.", "A lower arrangement may exist. A fragment that is no step's reactant has seldom had such a start.", "Of 161 random states and tops on covered faces, a search twice as long from another seed found one lower by over 0.1 eV for 29 (18%), by 1.12 eV at most, and only a higher one for 25. It found one for 1 of the 2 that had none.", "In 14 random cases with no spin in the narrower cells, VASP's r²SCAN+rVV10 gave the saddles' heights over their two ends within 0.008 eV of this program's on average (1.0% of their mean size), and 0.04 eV at worst."], "outcome": "The top is a saddle that was converged on DFT's forces, with a negative curvature along its mode. DFT relaxations from its two sides gave the structures before and after it. Those could stop at 0.05 eV/Å, so either may be a shelf and no true minimum.", "top_above_the_reactants_eV": {"covered": {"rev-vdW-DF2": 1.09, "r²SCAN+rVV10": 1.13, "optB88-vdW": 1.13, "RPBE": 0.82, "range": "0.31 eV, 30% of their mean size (0.04 eV without RPBE)"}, "clean": {"rev-vdW-DF2": 1.16, "r²SCAN+rVV10": 1.21, "optB88-vdW": 1.18, "RPBE": 0.93}}, "top_above_the_products_eV": {"covered": {"rev-vdW-DF2": 0.48, "r²SCAN+rVV10": 0.61, "optB88-vdW": 0.41, "RPBE": 0.3, "range": "0.31 eV, 69% of their mean size (0.20 eV without RPBE)"}, "clean": {"rev-vdW-DF2": 0.34, "r²SCAN+rVV10": 0.53, "optB88-vdW": 0.21, "RPBE": 0.31}}, "reaction_energy_eV": {"covered": {"rev-vdW-DF2": 0.61, "r²SCAN+rVV10": 0.52, "optB88-vdW": 0.72, "RPBE": 0.52, "range": "0.20 eV, 34% of their mean size (0.20 eV without RPBE)", "signs": "agree"}, "clean": {"rev-vdW-DF2": 0.81, "r²SCAN+rVV10": 0.68, "optB88-vdW": 0.97, "RPBE": 0.63}}, "rise_of_the_top_from_the_clean_face_eV": {"rev-vdW-DF2": 0.03, "r²SCAN+rVV10": 0.06, "optB88-vdW": -0.04, "RPBE": 0.73, "range": "0.77 eV, 358% of their mean size (0.10 eV without RPBE)", "signs": "differ"}, "rates": {"about": "By transition-state theory, at kT/h over the highest in free energy of the top and the two sides, with no tunnelling, diffusion or count of equivalent paths. Where two fragments meet, a constant is per site, and is to be multiplied by both coverages. The adsorbate's atoms vibrate harmonically on a rigid slab, with imaginary modes and those under 50 cm⁻¹ raised to that, which understates the entropy of what is loosely bound. They leave out the layer's own vibrations and the entropy of its arrangements.", "°C": [200, 300, 400], "forward": {"rev-vdW-DF2_zero_point_change_to_the_top_eV": -0.04, "rev-vdW-DF2_prefactor_over_the_top_at_300_°C_per_s": "1.0e+13", "log10_rate_constant_per_s": {"rev-vdW-DF2": [1.7, 3.8, 5.2], "r²SCAN+rVV10": [1.3, 3.4, 4.8], "optB88-vdW": [1.3, 3.4, 4.8], "RPBE": [4.6, 6.1, 7.2], "range": [3.3, 2.7, 2.4], "range_without_RPBE": [0.4, 0.4, 0.4]}}, "backward": {"rev-vdW-DF2_zero_point_change_to_the_top_eV": 0.01, "rev-vdW-DF2_prefactor_over_the_top_at_300_°C_per_s": "9.4e+12", "log10_rate_constant_per_s": {"rev-vdW-DF2": [7.8, 8.7, 9.4], "r²SCAN+rVV10": [6.3, 7.5, 8.3], "optB88-vdW": [8.5, 9.3, 9.9], "RPBE": [9.7, 10.3, 10.7], "range": [3.4, 2.8, 2.4], "range_without_RPBE": [2.2, 1.8, 1.6]}}}, "in_rev-vdW-DF2": {"apart": {"Al(dmap)(CH3)*": "Al to 1 Al and 1 Ni; O to 1 Al", "Al(dmap)*": "Al to 2 Al and 2 Ni; O to 1 Al", "CH3*": "C to 1 Al and 1 Ni"}, "along_the_path": {"before": {"eV_against_the_top_on_the_structures_mesh": -0.24, "parting_Al1–C2_Å": 2.03, "bonded": "Al to 2 Al and 2 Ni"}, "top": {"eV_against_the_top_on_the_structures_mesh": 0.0, "parting_Al1–C2_Å": 2.79, "bonded": "Al to 2 Al and 2 Ni; C to 1 Al"}, "after": {"eV_against_the_top_on_the_structures_mesh": -0.01, "parting_Al1–C2_Å": 3.11, "bonded": "Al to 2 Al and 2 Ni; C to 1 Al"}}, "at_the_top": {"bonds_to_the_slab_Å": {"Al1–Ni(s)": [2.35, 2.74], "Al1–Al(s)": [2.8, 2.86], "C2–Al(s)": [2.1]}, "own_bonds_Å": {"C6–C10": 1.52, "Al1–O12": 1.76, "C10–O12": 1.42, "C10–C13": 1.53, "Al1–N16": 2.2, "C13–N16": 1.49, "N16–C17": 1.48, "N16–C21": 1.48}, "bader_charge_e": 0.09, "bader_charges_e": {"Al1": 1.73, "C2": -0.7, "C6": 0.03, "C10": 0.54, "O12": -1.31, "C13": 0.28, "N16": -1.1, "C17": 0.29, "C21": 0.28}, "work_function_eV": {"the_layer_alone": 4.27, "with_it": 3.34}, "wavenumbers_cm-1": "61i 55 78 87 93 114 121 145 164 176 210 221 240 250 270 291 318 341 389 410 424 463 488 528 532 630 686 824 856 903 930 984 1000 1059 1080 1090 1112 1130 1161 1172 1226 1261 1293 1325 1353 1357 1377 1380 1391 1407 1425 1429 1432 1443 1446 1447 1451 2837 2898 2905 2910 2924 2944 2967 2976 2979 3003 3007 3012 3026 3028 3053", "to_the_nearest_spectators_Å": ["H22–Al(l) 2.92", "H19–Al(l) 3.14", "Al1–Al(l) 4.01"], "structure_Å": "Al1 0.00 0.00 1.91; C2 -1.70 2.18 2.26; H3 -2.05 1.47 3.03; H4 -0.74 2.62 2.59; H5 -2.45 2.99 2.24; C6 1.52 1.16 5.49; H7 1.14 1.09 6.52; H8 2.42 0.53 5.41; H9 1.80 2.20 5.29; C10 0.47 0.70 4.49; H11 -0.44 1.33 4.64; O12 0.92 0.83 3.16; C13 0.10 -0.77 4.71; H14 -0.43 -0.95 5.66; H15 1.04 -1.35 4.72; N16 -0.72 -1.26 3.56; C17 -2.16 -1.09 3.85; H18 -2.37 -0.05 4.15; H19 -2.74 -1.32 2.94; H20 -2.47 -1.76 4.66; C21 -0.46 -2.70 3.34; H22 -1.10 -3.06 2.52; H23 0.59 -2.86 3.06; H24 -0.69 -3.27 4.26; Al(s) -1.74 1.56 0.26; Al(s) 1.69 -0.87 -0.15; Ni(s) 0.79 1.45 -0.28; Ni(s) -0.78 -0.80 -0.17; Al(l) -3.46 -4.55 1.65; Al(l) -4.96 0.50 1.70; Al(l) 3.34 -2.21 1.70"}}, "run_times": ["a search for a fragment's layers with the learned potential PET-MAD (119 atoms): 1,716 s on 16 vCPUs (AMD EPYC).", "anneals by molecular dynamics, and relaxations with a learned potential, and not DFT (79 atoms): 144 s on one shared H100.", "relaxations with a learned potential, and not DFT (79 atoms): 1 s on one shared H100.", "rev-vdW-DF2 relaxation of a slab in our DFT code, 5 runs (79 atoms): 93 to 140 s each on 16 vCPUs (AMD EPYC).", "rev-vdW-DF2 single point on a slab in our DFT code, with a search for lower electronic states, 3 runs (79 to 103 atoms): 17 to 385 s each on 16 vCPUs (AMD EPYC, Intel Xeon).", "a search for a fragment's poses with the learned potential PET-MAD (88 atoms): 935 s on 16 vCPUs (AMD EPYC).", "a search for a step's saddles with the learned potential PET-MAD, 2 runs (88 to 103 atoms): 1,718 to 2,326 s each on 16 vCPUs (AMD EPYC, Intel Xeon).", "a search for a fragment's poses among spectators with the learned potential PET-MAD (103 atoms): 607 s on 16 vCPUs (AMD EPYC).", "rev-vdW-DF2 search for a saddle and its ends in our DFT code, with the learned potential PET-MAD choosing the steps (103 atoms): 611 s on 16 vCPUs (Intel Xeon).", "r²SCAN+rVV10 single point on a slab in our DFT code, with a search for lower electronic states, 2 runs (79 to 103 atoms): 84 to 96 s each on 16 vCPUs (AMD EPYC).", "optB88-vdW single point on a slab in our DFT code, with a search for lower electronic states, 2 runs (79 to 103 atoms): 45 to 111 s each on 16 vCPUs (AMD EPYC, Intel Xeon).", "RPBE single point on a slab in our DFT code, with a search for lower electronic states, 2 runs (79 to 103 atoms): 20 to 25 s each on 16 vCPUs (AMD EPYC).", "rev-vdW-DF2 force constants of an adsorbate by finite differences in our DFT code, 4 runs (103 atoms): 358 to 1,368 s each on 16 vCPUs (AMD EPYC, Intel Xeon)."]}